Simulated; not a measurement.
{"formula": "Ca6SbAs3", "space_group": "Cmc2_1", "property": "Mössbauer parameters", "of": {"nucleus": "121Sb"}, "method": {"name": "r²SCAN+rVV10", "program": "dft", "known_error": "In our tests its isomer shifts missed 16 measured ones by 0.5 mm/s on average, and its quadrupole couplings missed 83 measured ones of various elements, three of them Sb's, by 10% in the median."}, "notes": ["The parameters are for atoms at rest. Velocities are for the γ ray of 37.13 keV. The coupling is eQVzz, for the ground level's tabulated quadrupole moment Q of −543 mb (Stone, IAEA, INDC(NDS)-0833, 2021).", "The isomer shift is against InSb, from the density at the nucleus by a straight line that is fitted to the measured shifts of 16 sites. In our tests that line put InSb itself at +0.47 mm/s, and not at zero. How well it ranks similar crystals hasn't been tested.", "Spin–orbit coupling is left out, which can move the gradients at and beside Sb. In our tests it moved some heavy elements' by next to nothing, and Bi's in Bi₂Se₃ by over half.", "The remaining notes are on the crystal's structure and ground state.", "Without spin–orbit coupling, a narrow gap in r²SCAN+rVV10 of a compound of Sb, Te, Hg or Tl can be too wide as well as too narrow."], "structure": {"cell": {"a": 11.137, "b": 14.524, "c": 7.53}, "sites": [["Ca", "4a", 0, 0.0139, 0], ["Ca", "4a", 0, 0.2181, 0.3364], ["Ca", "8b", 0.1659, 0.4769, 0.4245], ["Ca", "8b", 0.1786, 0.2726, 0.9651], ["Sb", "4a", 0, 0.1726, 0.7197], ["As", "4a", 0, 0.3989, 0.152], ["As", "8b", 0.1963, 0.1077, 0.2127]], "relaxed_in": "r²SCAN+rVV10", "starting_structure": "a calculated one from the Alexandria database"}, "values": {"sites": {"Sb": {"isomer_shift_mm_per_s": 1.17, "quadrupole_coupling_mm_per_s": -6.44, "Vzz_1e21_V_per_m2": 14.7, "asymmetry": 0.62, "Vzz_axis": "along a"}}}, "ground_state": {"method": "r²SCAN+rVV10", "program": "dft", "energy_above_hull_meV_per_atom": 86, "magnetic_order": "none"}, "notes_on_the_results": {"notes": ["By Löwdin's projections, Sb's valence shell holds 1.60 s and 4.29 p electrons, of which the p orbital along the axis of Vzz holds 1.39 electrons, and the two across it 1.45 each on average. These counts move charge from anions to cations, so they compare only between sites with like neighbours, and to about 0.03 electron. In our tests an imbalance of under 0.2 electron followed the gradient poorly. In a few test crystals an s electron was worth about −19 mm/s of shift, and a p electron +1."]}, "run_times": {"this_property": ["r²SCAN+rVV10 single point with electric field gradients (20 atoms, 72 k-points): 28 s on 16 vCPUs (AMD EPYC).", "r²SCAN+rVV10 single point (20 atoms, 72 k-points): 35 s on 16 vCPUs (AMD EPYC).", "Together these used 17 vCPU-minutes."]}}